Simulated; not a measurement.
{"formula": "Ca5Sn2P6", "space_group": "Pbam", "property": "effective masses", "method": {"name": "r²SCAN without spin–orbit coupling or phonons, as the bare bands' conductivity masses, averaged over each edge's carriers at 300 K", "program": "The DFT code and BoltzTraP2 26.3.1", "known_error": "In our tests against HSE06 with spin–orbit coupling, r²SCAN's mean masses were 8% off for the electrons of 12 semiconductors and 13% off for the holes of nine, which were mostly too light."}, "notes": ["A carrier's mass is the harmonic mean over directions.", "The distance to the next band is the least at one k-point, among the states within 0.1 eV of the edge.", "Coordinates of k are in the reciprocal axes of the conventional cell."], "structure": {"cell": {"a": 11.554, "b": 13.368, "c": 4.018}, "sites": [["Ca", "2a", 0, 0, 0], ["Ca", "4g", 0.1196, 0.2385, 0], ["Ca", "4g", 0.125, 0.57, 0], ["Sn", "4h", 0.2162, 0.8946, 0.5], ["P", "4g", 0.1305, 0.803, 0], ["P", "4h", 0.0694, 0.3871, 0.5], ["P", "4h", 0.1699, 0.0786, 0.5]], "relaxed_in": "r²SCAN", "starting_structure": "a calculated one from the Open Quantum Materials Database"}, "values": {"electron_mass_mₑ": 0.28, "electron_masses_by_direction_mₑ": {"along c": 0.16, "along b": 0.39, "along a": 0.49}, "electron_density_of_states_mass_mₑ": 0.28, "effective_density_of_conduction_states_at_300_K_per_cm3": 3.7e+18, "conduction_bottom_at": "Γ", "distance_to_the_next_conduction_band_eV": 0.3, "hole_mass_mₑ": 0.52, "hole_masses_by_direction_mₑ": {"along c": 0.42, "along b": 0.42, "along a": 0.98}, "hole_density_of_states_mass_mₑ": 1.2, "effective_density_of_valence_states_at_300_K_per_cm3": 3.2e+19, "valence_top_at": "near k = (0, 0, 0.14)", "distance_to_the_next_valence_band_eV": 0.0}, "ground_state": {"method": "r²SCAN", "program": "dft", "energy_above_hull_meV_per_atom": 2, "magnetic_order": "none"}, "notes_on_the_results": {"notes": ["The remaining notes are on the crystal's structure and ground state.", "At its size, the gap in r²SCAN is typically 20 to 40% too narrow, by our tests, and can be under half the real one."]}, "run_times": {"this_property": ["r²SCAN single point with band energies, 6 runs (26 atoms, 40 k-points): from 16 s (bands at 24 k-points) to 71 s (bands at 320 k-points) on 16 vCPUs (AMD EPYC), summing to 4.3 min.", "BoltzTraP2, band interpolation and Boltzmann transport (26 atoms, 9 bands, 621 irreducible k-points): 12 s on 4 vCPUs (Intel Xeon).", "Together these used 70 vCPU-minutes."]}}